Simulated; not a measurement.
{"title": "Diffusion of Ge through Ti₂N, by Ti vacancies", "series": ["Ge in conducting nitrides, on a metal's site", "Guests in Ti₂N, on the Ti site"], "method": "Plane-wave PAW DFT in our DFT code, in a neutral periodic cell of the ideal crystal, of fixed size, at 0 K, with no zero-point energy or spin–orbit coupling. The learned potential PET-MAD-S 1.6 proposed starting structures, and gives none of the values. r²SCAN relaxed them with quicker settings: a 2×2×2 k-mesh, a smearing of 0.2 eV, coarser grids, larger cores for a host's late metals, and plane waves that fade out around 390 eV. r²SCAN's energies are single points at those structures, on a 6×6×6 mesh (interpolated from a coarser one) with that cutoff at 510 eV and a search for lower electronic and magnetic states, and are extrapolated from a smearing of 0.1 eV to none. PBEsol, RPBE and optB86b-vdW gave single points on the coarse mesh, with spin only where r²SCAN has moments and with those structures stretched to each one's own lattice, and take r²SCAN's correction for the mesh.", "search": "The potential found 21 forms and tried 95 paths between them. r²SCAN then made 17 relaxations, screened the saddles that could matter by single points, and made 11 climbing-image elastic bands, from bent starts. No saddle's vibrations were calculated. The search allows one vacancy, within 5.2 Å of the guest, and at most one host atom on a wrong site, so it leaves out clusters of vacancies. This is diffusion through the perfect lattice, while in a real film grain boundaries are often much faster.", "definitions": "The migration barrier is the highest saddle of the lowest path found on which the guest can travel without end, over the defect's lowest form. The pair has to travel as a whole, so the vacancy must also get round the guest, or leave it and come back. A binding energy is positive where the two attract. The activation energies are the highest saddle over the lone guest on its site, with and without the cost of making the vacancy, and hold at low temperature while few guests are paired. But where a vacancy costs less than the binding energy, most guests on these sites are paired in equilibrium, so the one with equilibrium vacancies counts from the pair, and equals the migration barrier. Clusters aren't allowed for. A guest that prefers another sort of site has to pay that difference too. A removed host atom goes to a reservoir at either of two limits. Each is where the host meets that pure element (hexagonal close-packed Ti; N₂ gas) or, if that comes first, where the other element's vacancies cost nothing. Each method has its own limits, which are named as in r²SCAN. These are outer bounds, which ignore antisites, the host's other compounds and any that the guest would form. A relaxation volume is by how much the defect would swell the crystal at a fixed shape (which the bulk modulus also assumes), and directions are on the conventional cell's three axes.", "known_errors": "Against measurements, the main method's activation energies with equilibrium vacancies, taken at a pure element's chemical potential or midway between the two and not at these records' narrower limits, were 51% off on average (2.25 eV, and at worst 101% too high, for Mo in MoSi₂) for 10 cases in TiC, ZrC, NbC, NiAl, MoSi₂, TiSi₂, CoSi₂ and TiN, and 9 were too high. That misses our mark for the values. The other functionals erred alike. The cell's size and the search's limits explain a part. The rest, which wasn't tested, is probably that real samples are off stoichiometry, and diffuse by clusters of defects or along boundaries. So diffusion in a real film may be many decades faster. The barrier wasn't checked apart from the other terms. In tests, a final mesh 1.6 times as dense moved 9 barriers by 0.01 eV on average (0.4% of their size, and 0.03 eV at most), and 21 vacancies' formation energies by 0.03 eV on average (1.4% of their size, and 0.13 eV at most). Cells of twice the size moved 14 barriers by 0.09 eV on average (3.0% of their size, and 0.39 eV at most), and 12 vacancies' formation energies by 0.07 eV on average (2.3% of their size, and 0.29 eV at most). VASP in our DFT code's place moved 7 barriers by 0.01 eV on average (0.3% of their size, and 0.02 eV at most), and 4 vacancies' formation energies by 0.01 eV on average (0.3% of their size, and 0.02 eV at most). The search can miss a lower path or form. Of 53 routes that a test searched again, twice as hard and with other potentials, 4 ended with a saddle or a resting form over 0.1 eV lower, and 2 with one that much higher, by up to 23% of the barrier. Binding energies are less sure in proportion. The denser mesh moved 7 of them by 0.03 eV on average (9% of their size, and 0.06 eV at most), and the larger cells moved 10 by 0.04 eV (10%, and 0.14 eV at most).", "doubts": ["Some of these results are doubtful; see the notes after them."], "host": {"name": "Ti₂N", "structure": "anti-rutile", "space_group": "P4_2/mnm (136)", "r²SCAN lattice constants, Å": [4.935, 4.935, 3.023], "r²SCAN bulk modulus, GPa": 217, "supercell": "96 sites, at least 11.57 Å from their images", "formation energy, eV per atom": {"r²SCAN": -1.47, "PBEsol": -1.47, "RPBE": -1.18, "optB86b-vdW": -1.45}, "r²SCAN chemical potentials, in eV from the pure elements'": {"Ti-rich": {"Ti": 0.0, "N": -4.4}, "N-rich": {"Ti": -2.2, "N": 0.0}}}, "values": {"migration barrier, eV": {"r²SCAN": 2.85, "PBEsol": 2.77, "RPBE": 2.61, "optB86b-vdW": 2.8}, "vacancy's formation energy, eV": {"against pure Ti": {"r²SCAN": 3.86, "PBEsol": 4.1, "RPBE": 3.46, "optB86b-vdW": 3.94}, "Ti-rich": {"r²SCAN": 3.86, "PBEsol": 4.1, "RPBE": 3.46, "optB86b-vdW": 3.94}, "N-rich": {"r²SCAN": 1.66, "PBEsol": 1.89, "RPBE": 1.69, "optB86b-vdW": 1.76}}, "activation energy with equilibrium vacancies, eV": {"Ti-rich": {"r²SCAN": 5.28, "PBEsol": 5.6, "RPBE": 4.84, "optB86b-vdW": 5.35}, "N-rich": {"r²SCAN": 3.07, "PBEsol": 3.4, "RPBE": 3.06, "optB86b-vdW": 3.17}}, "binding energy of the lowest pair, eV": {"r²SCAN": 1.44, "PBEsol": 1.27, "RPBE": 1.24, "optB86b-vdW": 1.39}, "activation energy at a fixed concentration of vacancies, eV": {"r²SCAN": 1.42, "PBEsol": 1.51, "RPBE": 1.37, "optB86b-vdW": 1.41}, "r²SCAN binding energy of a pair 5.13 Å apart, partly with the quicker settings, eV": 0.11, "the path's highest hop that moves the guest": {"in which": "the guest moves 1.62 Å", "its top over the lowest pair, eV": {"r²SCAN": 1.25, "PBEsol": 1.06, "RPBE": 1.07, "optB86b-vdW": 1.18}}, "directions": "That barrier is for travel along [0 0 1] or any equivalent. A vacancy that goes further than 5.2 Å from the guest wasn't tried, and might open more directions at that barrier.", "migration barrier in all three dimensions (an upper bound), eV": {"r²SCAN": 3.22, "PBEsol": 3.07, "RPBE": 2.91, "optB86b-vdW": 3.1}, "agreement": "r²SCAN, PBEsol, RPBE and optB86b-vdW put the migration barrier from 2.61 to 2.85 eV, a spread of 8% of r²SCAN's value."}, "rates": {"about": "Each is log₁₀ of a rate in s⁻¹, as ν exp(−E/kT) with that functional's energy. ν is 7.6 THz, the frequency in a sine-shaped well of the limiting hop's r²SCAN height, length and mass. That leaves out the entropy and the number of equivalent hops, which can add two or more decades, and an error of 0.1 eV is 0.75 decades at 400 °C.", "one pair's passages over the highest saddle": {"100 °C": {"r²SCAN": -25.6, "PBEsol": -24.6, "RPBE": -22.4, "optB86b-vdW": -24.9}, "400 °C": {"r²SCAN": -8.5, "PBEsol": -7.9, "RPBE": -6.7, "optB86b-vdW": -8.0}, "800 °C": {"r²SCAN": -0.5, "PBEsol": -0.2, "RPBE": 0.6, "optB86b-vdW": -0.2}}}, "the lowest form, in r²SCAN": {"form": "The guest lies off the sites, 1.23 Å from the nearest. Empty or shared sites: N (1.2 Å from the guest), Ti (1.4 Å from the guest), Ti (1.6 Å from the guest). An atom of N (3.5 Å from the guest) lies off the sites, 1.94 Å from an atom of Ti.", "guest's nearest atoms' distances, Å": {"Ti": [2.47, 2.66, 2.83, 2.84, 3.02, 3.08, 3.1], "N": [2.97, 2.99, 3.21]}, "guest's moment, μB": 0.0, "relaxation volume, Å³": 0.1, "atoms around the guest (x y z from it, Å)": "Ti -0.12 -1.28 2.11; Ti -2.26 0.75 -1.18; Ti 2.27 -1.66 0.35; Ti 0.27 1.24 -2.54; N -1.19 -0.19 -2.72; N 1.39 2.38 -1.16; Ti -2.27 0.73 1.85; Ti -2.45 -1.81 0.40; Ti 2.76 0.85 -1.13; N 1.33 -2.68 -1.16; N 1.36 2.34 1.95; Ti 2.72 0.82 1.90; N -3.45 -0.15 0.36"}, "the highest saddle, in r²SCAN": {"on a hop in which": "an atom of Ti moves 1.71 Å", "that atom's nearest atoms' distances, Å": {"N": [2.0, 2.03]}, "guest's nearest atoms' distances, Å": {"N": [2.02, 2.52], "Ti": [2.58]}, "guest's moment, μB": 0.0, "relaxation volume, Å³": 0.8, "atoms around the guest (x y z from it, Å)": "N -1.73 -1.04 -0.06; N 0.91 1.86 1.44; Ti -0.68 -1.98 1.51; Ti -0.60 2.49 -0.59; N 0.99 1.80 -1.66; Ti -0.68 -1.99 -1.60; Ti 2.35 0.20 1.46; Ti 2.36 0.21 -1.56; Ti -0.12 0.68 2.81; Ti 1.82 -2.29 -0.05; Ti -2.57 0.14 1.41; Ti -2.52 0.20 -1.51; Ti -0.09 0.61 -2.99; Ti 1.98 2.62 -0.03; N 3.32 -0.85 -0.05; N -1.59 -0.85 2.96"}, "path": {"about": "Energies here are r²SCAN's with the quicker settings, over form A, which is the lowest with the final ones. These hops can be repeated without end, and each round advances the guest by 3.02 Å along [0 0 1] on average.", "forms": {"A": {"energy, eV": 0.0, "form": "The guest lies off the sites, 1.23 Å from the nearest. Empty or shared sites: N (1.2 Å from the guest), Ti (1.4 Å from the guest), Ti (1.6 Å from the guest). An atom of N (3.5 Å from the guest) lies off the sites, 1.94 Å from an atom of Ti."}, "B": {"energy, eV": 0.87, "form": "The guest lies off the sites, 1.42 Å from the nearest. Empty sites: Ti (1.4 Å from the guest), Ti (1.6 Å from the guest)."}, "C": {"energy, eV": 1.2, "form": "The guest is on a site of Ti, 0.28 Å from its centre. Empty site: Ti (3.0 Å from the guest)."}, "D": {"energy, eV": 2.64, "form": "The guest lies off the sites, 0.79 Å from the nearest. Empty or shared sites: Ti (0.8 Å from the guest), Ti (3.6 Å from the guest), Ti (3.6 Å from the guest). An atom of Ti (2.6 Å from the guest) lies off the sites, 2.02 Å from an atom of N."}}, "hops": [{"from": "A", "to": "B", "in which": "an atom of N moves 2.19 Å", "top, eV": 1.83}, {"from": "B", "to": "C", "in which": "the guest moves 1.62 Å", "top, eV": 1.29}, {"from": "C", "to": "D", "in which": "an atom of Ti moves 1.71 Å", "top, eV": 2.87}, {"from": "D", "to": "C", "in which": "an atom of Ti moves 1.71 Å", "top, eV": 2.87}, {"from": "C", "to": "B", "in which": "the guest moves 1.62 Å", "top, eV": 1.29}, {"from": "B", "to": "A", "in which": "an atom of N moves 2.19 Å", "top, eV": 1.83}, {"from": "A", "to": "A", "in which": "an atom of Ti moves 3.44 Å", "top, eV": 2.42}]}, "notes_on_the_results": {"doubts": ["The host's atoms are arranged otherwise in the lowest pair than round the lone vacancy. The other methods take r²SCAN's choice for each, which may itself make their binding energies differ."]}, "run_times": ["r²SCAN relaxation of the perfect supercell, in our DFT code (96 atoms): 59 s on 16 vCPUs (AMD EPYC).", "r²SCAN single points at the full cutoff, on the fine mesh with a search for lower electronic states, and on the coarse mesh, in our DFT code, 8 runs (95 to 96 atoms): 510 to 1,086 s each on 16 vCPUs (AMD EPYC, Intel Xeon).", "single points in PBEsol, RPBE, optB86b-vdW, in our DFT code, 4 runs (95 to 96 atoms): 85 to 1,535 s each on 8 vCPUs (AMD EPYC, Intel Xeon).", "relaxations of a reference crystal or molecule in each functional, in our DFT code, 8 runs (2 to 8 atoms): 7 to 43 s each on 8 vCPUs (AMD EPYC).", "a search for forms and paths with the learned potential PET-MAD-S 1.6, which only proposes structures (95 atoms): 1,273 s on 8 vCPUs (AMD EPYC).", "a stretch of the search for the lowest path, which is many r²SCAN relaxations and elastic bands, in our DFT code, 2 runs (95 atoms): 774 to 2,971 s each on 16 vCPUs (AMD EPYC, Intel Xeon).", "a search for single sites' forms with the learned potential PET-MAD-S 1.6, which only proposes structures, 2 runs (95 to 96 atoms): 100 to 418 s each on 4 vCPUs (AMD EPYC).", "r²SCAN relaxations of one site, in our DFT code, 2 runs (95 to 96 atoms): 213 to 261 s each on 8 vCPUs (AMD EPYC, Intel Xeon)."]}